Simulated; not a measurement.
{"material": "VRh₃ on F-terminated diamond(110)", "family": "contacts to diamond", "design": {"semiconductor": "diamond", "face": "(110)", "contact": "VRh3", "termination": "F"}, "name": "VRh₃ on F-terminated diamond(110)", "semiconductor": "diamond", "semiconductor_face": "(110)", "contact": "VRh3", "contact_structure": "relaxed from COD 1523066", "contact_space_group": "Pm-3m", "spin": "none, so any magnetic order is left out", "terminating_element": "F", "segregated_element": null, "method": "Periodic cells of alternating semiconductor and contact, each with two interfaces and its own orientation of the contact, which takes the strain. The learned potential PET-MAD chose each cell's endings and arrangement. Our DFT code then relaxed all but the semiconductor's middle in r²SCAN (PAW, 480 eV). A barrier joins r²SCAN's Fermi level to the bulk's HSE06 band edges through the electrostatic potential in that middle, with spin–orbit coupling in the valence edge. It and the interface energy are means of the cell's two interfaces. The interface energy is against the bulk semiconductor and the strained contact, whose strain energy is the learned potential's, at the chemical potentials given, which are in the middle of any range that is left free, and against the pure element for any added atoms. That with no reservoir has each cell at the potentials that favour it least, of those that the two crystals allow. A relaxation has settled once its forces are under 0.12 eV/Å and the next step promises under 0.03 eV, or once they are under 0.35 eV/Å and two steps have gained under 0.03 eV.", "check_against_measurements": {"summary": "This method failed its comparison with measurements on such contacts. Against published hole barriers of 38 contacts on bare or terminated diamond, it was 0.62 eV off (root mean square), and 0.31 eV too high on average. The difference between two contacts or terminations was 0.66 eV off, which ties with the 0.67 eV of predicting none. Compounds and interface energies are unchecked. That comparison came before terminated faces were made to keep their order, and a rerun of most of those cases was no better. The calculated gap is 5.30 eV, against a measured 5.47 (as quoted by Baumann and Nemanich, Journal of Applied Physics 83, 2072, 1998). So these values are this method's, and aren't known to be a real contact's.", "properties": {}}, "notes": ["the interface energy includes the added atoms' binding, against their own gas or crystal, so it can be negative", "every interface is clean and at 0 K; the search lets the outer 3 to 4 Å of each crystal mix, which for a reactive metal can take up most or all of the contact, as that may be only 11 Å thick", "the search is short and can miss the lowest arrangement, and the barriers have no image lowering or band bending", "the k-mesh is shifted to leave out the zone's centre, so states at a band's very edge aren't sampled; a negative barrier means that the Fermi level lies in the band, and its size is rough", "VASP supplied the band edges' small steps from the k-mesh to the true extrema, and the spin–orbit shift", "each face has one terminating atom for each of its outer atoms, and the search favoured arrangements that keep that layer on it under the contact"], "electron_barrier_eV": 1.05, "hole_barrier_eV": 4.25, "hse06_band_gap_eV": 5.3, "interface_energy_J_per_m2": -2.29, "interface_energy_with_no_reservoir_J_per_m2": -1.96, "values_are": "means over the cells", "cells_without_a_result": 0, "barrier_standard_error_eV": 0.16, "barrier_standard_error_is": "from the 0.23 eV by which such a contact's cells usually scatter", "chemical_potentials_against_the_elements_eV": {"C": 0.0, "V": -0.83, "Rh": -0.28}, "cells": [{"contact_face": "(100)", "contact_strains_percent": [0.1, -5.7], "area_angstrom2": 53.8, "formula": "C168F24Rh44V12", "electron_barrier_eV": 1.07, "hole_barrier_eV": 4.22, "interface_energy_J_per_m2": -2.22, "k_mesh": [4, 4, 1], "largest_force_eV_per_angstrom": 0.289, "relaxation_settled": true, "thickest_mixed_layer_angstrom": 0.0, "contact_atoms": 56, "contact_atoms_over_3.6_angstrom_from_the_semiconductors": 56, "structure_from_the_learned_potential": {"lattice_angstrom": [[0.0, 7.121, 0.0], [-7.553, 0.0, 0.0], [1.008, 1.099, 35.662]], "species": ["Rh", "Rh", "Rh", "Rh", "V", "V", "V", "V", "Rh", "Rh", "Rh", "Rh", "Rh", "Rh", "Rh", "Rh", "F", "F", "F", "F", "F", "F", "F", "F", "F", "F", "F", "F", "C", "C", "C", "C", "C", "C", "C", "C", "C", "C", "C", "C", "C", "C", "C", "C", "C", "C", "C", "C", "C", "C", "C", "C", "C", "C", "C", "C", "C", "C", "C", "C", "C", "C", "C", "C", "C", "C", "C", "C", "C", "C", "C", "C", "C", "C", "C", "C", "C", "C", "C", "C", "C", "C", "C", "C", "C", "C", "C", "C", "C", "C", "C", "C", "C", "C", "C", "C", "C", "C", "C", "C", "C", "C", "C", "C", "C", "C", "C", "C", "C", "C", "C", "C", "C", "C", "C", "C", "C", "C", "C", "C", "C", "C", "C", "C", "C", "C", "C", "C", "C", "C", "C", "C", "C", "C", "C", "C", "C", "C", "C", "C", "C", "C", "C", "C", "C", "C", "C", "C", "C", "C", "C", "C", "C", "C", "C", "C", "C", "C", "C", "C", "C", "C", "C", "C", "C", "C", "C", "C", "C", "C", "C", "C", "C", "C", "C", "C", "C", "C", "C", "C", "C", "C", "C", "C", "C", "C", "C", "C", "C", "C", "C", "C", "C", "C", "C", "C", "F", "F", "F", "F", "F", "F", "F", "F", "F", "F", "F", "F", "Rh", "Rh", "Rh", "Rh", "Rh", "Rh", "Rh", "Rh", "V", "V", "Rh", "Rh", "Rh", "Rh", "V", "V", "Rh", "Rh", "Rh", "Rh", "Rh", "Rh", "Rh", "Rh", "Rh", "Rh", "Rh", "Rh", "V", "V", "V", "V", "Rh", "Rh", "Rh", "Rh", "Rh", "Rh", "Rh", "Rh"], "cartesian_positions_angstrom": [[-4.676, 4.905, -12.684], [-4.676, 1.345, -12.684], [-0.901, 1.345, -12.682], [-0.901, 4.906, -12.682], [-6.561, 3.126, -12.522], [-6.56, 6.687, -12.592], [-2.784, 6.687, -12.518], [-2.784, 3.127, -12.59], [-6.56, 1.326, -10.844], [-6.56, 4.932, -10.844], [-2.785, 4.886, -10.845], [-2.785, 1.372, -10.845], [-4.693, 3.126, -10.797], [-4.66, 6.687, -10.797], [-0.875, 3.126, -10.798], [-0.908, 6.687, -10.798], [-5.021, 6.701, -8.126], [-5.034, 3.136, -8.131], [-7.55, 6.704, -8.122], [-7.541, 3.134, -8.127], [-2.52, 3.138, -8.113], [-6.305, 4.848, -8.121], [-2.515, 6.71, -8.121], [-6.3, 1.29, -8.118], [-3.784, 1.297, -8.106], [-1.268, 4.835, -8.099], [-3.794, 4.834, -8.103], [-1.264, 1.283, -8.108], [-5.036, 2.636, -6.86], [-5.036, 6.2, -6.861], [0.004, 2.643, -6.856], [-7.561, 6.199, -6.859], [-6.298, 5.374, -6.865], [-3.774, 1.812, -6.851], [-6.294, 1.805, -6.859], [-2.515, 2.638, -6.852], [-2.522, 6.205, -6.858], [-3.779, 5.369, -6.854], [-1.266, 5.37, -6.852], [-1.255, 1.808, -6.854], [-5.037, 0.018, -5.664], [-6.299, 0.874, -5.659], [-5.033, 3.575, -5.662], [-0.004, 0.013, -5.659], [-2.523, 0.014, -5.655], [-3.779, 0.876, -5.657], [-2.521, 3.586, -5.66], [-6.292, 4.438, -5.665], [-1.258, 4.442, -5.655], [-0.003, 3.578, -5.659], [-3.782, 4.444, -5.656], [-1.26, 0.872, -5.659], [-7.552, 6.23, -4.401], [-6.292, 1.781, -4.398], [-1.26, 5.345, -4.397], [-2.518, 6.232, -4.394], [-5.037, 6.23, -4.401], [-3.777, 1.78, -4.398], [-3.777, 5.344, -4.396], [-5.034, 2.669, -4.401], [-0.001, 2.668, -4.401], [-2.522, 2.672, -4.404], [-6.294, 5.343, -4.401], [-1.263, 1.782, -4.403], [0.0, 0.0, -3.147], [-1.259, 4.451, -3.147], [0.0, 3.561, -3.147], [-1.259, 0.89, -3.147], [-5.036, 0.0, -3.147], [-6.294, 4.451, -3.147], [-5.036, 3.561, -3.147], [-6.294, 0.89, -3.147], [-2.518, 0.0, -3.147], [-3.777, 4.451, -3.147], [-2.518, 3.561, -3.147], [-3.777, 0.89, -3.147], [-6.294, 1.78, -1.888], [0.0, 6.231, -1.888], [-6.294, 5.341, -1.888], [0.0, 2.67, -1.888], [-3.777, 1.78, -1.888], [-5.036, 6.231, -1.888], [-3.777, 5.341, -1.888], [-5.036, 2.67, -1.888], [-1.259, 1.78, -1.888], [-2.518, 6.231, -1.888], [-1.259, 5.341, -1.888], [-2.518, 2.67, -1.888], [-5.036, 3.561, -0.629], [-6.294, 0.89, -0.629], [-5.036, 0.0, -0.629], [-6.294, 4.451, -0.629], [-2.518, 3.561, -0.629], [-3.777, 0.89, -0.629], [-2.518, 0.0, -0.629], [-3.777, 4.451, -0.629], [0.0, 3.561, -0.629], [-1.259, 0.89, -0.629], [0.0, 0.0, -0.629], [-1.259, 4.451, -0.629], [-3.777, 5.341, 0.629], [-5.036, 2.67, 0.629], [-3.777, 1.78, 0.629], [-5.036, 6.231, 0.629], [-1.259, 5.341, 0.629], [-2.518, 2.67, 0.629], [-1.259, 1.78, 0.629], [-2.518, 6.231, 0.629], [-6.294, 5.341, 0.629], [-7.553, 2.67, 0.629], [-6.294, 1.78, 0.629], [-7.553, 6.231, 0.629], [-2.518, 0.0, 1.888], [-3.777, 4.451, 1.888], [-2.518, 3.561, 1.888], [-3.777, 0.89, 1.888], [0.0, 0.0, 1.888], [-1.259, 4.451, 1.888], [0.0, 3.561, 1.888], [-1.259, 0.89, 1.888], [-5.036, 0.0, 1.888], [-6.294, 4.451, 1.888], [-5.036, 3.561, 1.888], [-6.294, 0.89, 1.888], [-1.259, 1.78, 3.147], [-2.518, 6.231, 3.147], [-1.259, 5.341, 3.147], [-2.518, 2.67, 3.147], [-6.294, 1.78, 3.147], [-7.553, 6.231, 3.147], [-6.294, 5.341, 3.147], [-7.553, 2.67, 3.147], [-3.777, 1.78, 3.147], [-5.036, 6.231, 3.147], [-3.777, 5.341, 3.147], [-5.036, 2.67, 3.147], [-5.03, 0.001, 4.403], [-1.255, 0.887, 4.402], [-5.037, 3.562, 4.405], [-7.557, 3.563, 4.401], [-3.772, 0.889, 4.403], [-6.297, 4.451, 4.403], [-6.289, 0.886, 4.4], [0.002, -0.001, 4.404], [-2.523, 3.562, 4.403], [-3.78, 4.454, 4.406], [-2.513, -0.002, 4.408], [-1.264, 4.451, 4.402], [-6.295, 1.776, 5.663], [-1.257, 1.777, 5.661], [-3.778, 1.777, 5.665], [-2.517, 2.666, 5.663], [-5.035, 2.668, 5.666], [-3.775, 5.344, 5.668], [-2.515, 6.228, 5.667], [0.001, 2.668, 5.661], [0.002, 6.233, 5.667], [-5.034, 6.231, 5.664], [-1.258, 5.342, 5.664], [-6.294, 5.342, 5.664], [-6.294, 4.448, 6.923], [-2.524, -0.002, 6.926], [-5.036, 3.562, 6.926], [-1.265, 0.887, 6.924], [-1.258, 4.447, 6.923], [-3.774, 4.446, 6.924], [-2.518, 3.558, 6.926], [0.001, 3.56, 6.922], [-7.554, 0.004, 6.927], [-5.041, -0.0, 6.926], [-6.295, 0.889, 6.926], [-3.78, 0.887, 6.925], [-2.515, 6.212, 8.186], [-6.296, 5.357, 8.183], [-3.775, 5.35, 8.186], [-1.253, 1.797, 8.185], [-5.032, 6.212, 8.183], [0.006, 2.658, 8.184], [-2.515, 2.652, 8.184], [-1.258, 5.351, 8.184], [-5.036, 2.655, 8.186], [-0.001, 6.218, 8.187], [-3.777, 1.794, 8.187], [-6.295, 1.795, 8.186], [-6.298, 4.424, 9.376], [-1.262, 0.859, 9.375], [-2.517, 3.588, 9.376], [-3.779, 0.852, 9.375], [-6.293, 0.859, 9.38], [-0.003, 3.59, 9.383], [-1.259, 4.414, 9.376], [-3.775, 4.413, 9.379], [-2.52, 0.029, 9.38], [-5.04, 3.592, 9.38], [-5.038, 0.027, 9.382], [-0.002, 0.033, 9.382], [-1.271, 1.381, 10.63], [-6.307, 4.943, 10.634], [-3.789, 4.93, 10.64], [-1.265, 4.933, 10.632], [-2.512, 3.08, 10.64], [-5.03, 3.08, 10.643], [0.012, 6.644, 10.648], [-2.513, 6.634, 10.638], [-7.557, 3.084, 10.646], [-6.296, 1.381, 10.638], [-5.031, 6.634, 10.642], [-3.772, 1.371, 10.634], [-6.986, 0.671, 13.24], [-3.22, 4.235, 13.245], [-0.336, 4.228, 13.238], [-4.108, 0.677, 13.242], [-5.55, 2.904, 13.372], [-1.775, 6.459, 13.373], [-1.775, 2.01, 13.383], [-5.553, 5.576, 13.385], [-1.775, 4.22, 15.175], [-5.552, 0.659, 15.176], [-7.451, 6.009, 15.194], [-7.437, 2.447, 15.194], [-3.664, 6.008, 15.195], [-3.67, 2.447, 15.196], [-1.778, 0.667, 15.409], [-5.555, 4.227, 15.409], [-3.754, 4.227, 17.168], [-7.355, 4.227, 17.168], [-3.578, 0.666, 17.169], [-7.531, 0.666, 17.168], [-1.778, 5.896, 17.188], [-5.554, 6.117, 17.186], [-1.777, 2.557, 17.186], [-5.554, 2.336, 17.188], [-3.669, 6.008, 19.106], [-7.444, 6.007, 19.106], [-3.668, 2.446, 19.106], [-7.446, 2.447, 19.106], [-1.778, 4.226, 19.246], [-5.552, 4.224, 19.084], [-1.775, 0.664, 19.084], [-5.554, 0.665, 19.246], [-3.614, 4.226, 21.047], [-7.497, 4.226, 21.048], [-3.72, 0.666, 21.048], [-7.391, 0.666, 21.048], [-1.778, 6.068, 21.03], [-5.555, 5.946, 21.03], [-1.778, 2.385, 21.031], [-5.555, 2.507, 21.03]]}, "structure_relaxed_in_r2scan": {"lattice_angstrom": [[0.0, 7.121, 0.0], [-7.553, 0.0, 0.0], [0.996, 1.152, 36.877]], "species": ["Rh", "Rh", "Rh", "Rh", "V", "V", "V", "V", "Rh", "Rh", "Rh", "Rh", "Rh", "Rh", "Rh", "Rh", "F", "F", "F", "F", "F", "F", "F", "F", "F", "F", "F", "F", "C", "C", "C", "C", "C", "C", "C", "C", "C", "C", "C", "C", "C", "C", "C", "C", "C", "C", "C", "C", "C", "C", "C", "C", "C", "C", "C", "C", "C", "C", "C", "C", "C", "C", "C", "C", "C", "C", "C", "C", "C", "C", "C", "C", "C", "C", "C", "C", "C", "C", "C", "C", "C", "C", "C", "C", "C", "C", "C", "C", "C", "C", "C", "C", "C", "C", "C", "C", "C", "C", "C", "C", "C", "C", "C", "C", "C", "C", "C", "C", "C", "C", "C", "C", "C", "C", "C", "C", "C", "C", "C", "C", "C", "C", "C", "C", "C", "C", "C", "C", "C", "C", "C", "C", "C", "C", "C", "C", "C", "C", "C", "C", "C", "C", "C", "C", "C", "C", "C", "C", "C", "C", "C", "C", "C", "C", "C", "C", "C", "C", "C", "C", "C", "C", "C", "C", "C", "C", "C", "C", "C", "C", "C", "C", "C", "C", "C", "C", "C", "C", "C", "C", "C", "C", "C", "C", "C", "C", "C", "C", "C", "C", "C", "C", "C", "C", "C", "C", "F", "F", "F", "F", "F", "F", "F", "F", "F", "F", "F", "F", "Rh", "Rh", "Rh", "Rh", "Rh", "Rh", "Rh", "Rh", "V", "V", "Rh", "Rh", "Rh", "Rh", "V", "V", "Rh", "Rh", "Rh", "Rh", "Rh", "Rh", "Rh", "Rh", "Rh", "Rh", "Rh", "Rh", "V", "V", "V", "V", "Rh", "Rh", "Rh", "Rh", "Rh", "Rh", "Rh", "Rh"], "cartesian_positions_angstrom": [[-4.662, 4.868, -13.337], [-4.662, 1.307, -13.337], [-0.885, 1.306, -13.337], [-0.884, 4.868, -13.337], [-6.551, 3.088, -13.12], [-6.55, 6.649, -13.234], [-2.774, 6.649, -13.121], [-2.774, 3.089, -13.234], [-6.55, 1.28, -11.463], [-6.55, 4.894, -11.463], [-2.774, 4.841, -11.463], [-2.774, 1.334, -11.463], [-4.677, 3.088, -11.428], [-4.647, 6.648, -11.427], [-0.871, 3.088, -11.427], [-0.901, 6.648, -11.426], [-5.037, 6.71, -8.107], [-5.038, 3.142, -8.11], [-7.554, 6.711, -8.105], [-7.552, 3.139, -8.108], [-2.519, 3.137, -8.106], [-6.29, 4.862, -8.099], [-2.518, 6.714, -8.101], [-6.291, 1.302, -8.103], [-3.777, 1.303, -8.105], [-1.263, 4.861, -8.1], [-3.774, 4.864, -8.106], [-1.259, 1.297, -8.103], [-5.037, 2.641, -6.864], [-5.035, 6.206, -6.861], [-0.0, 2.641, -6.862], [-7.553, 6.206, -6.86], [-6.294, 5.37, -6.856], [-3.777, 1.808, -6.862], [-6.295, 1.805, -6.859], [-2.518, 2.641, -6.86], [-2.517, 6.208, -6.86], [-3.775, 5.371, -6.862], [-1.259, 5.371, -6.859], [-1.259, 1.807, -6.863], [-5.034, 0.016, -5.662], [-6.295, 0.878, -5.661], [-5.034, 3.572, -5.666], [-0.001, 0.014, -5.66], [-2.518, 0.016, -5.661], [-3.776, 0.881, -5.662], [-2.518, 3.575, -5.664], [-6.295, 4.433, -5.664], [-1.259, 4.439, -5.663], [-0.002, 3.571, -5.664], [-3.777, 4.439, -5.665], [-1.26, 0.88, -5.662], [-7.552, 6.229, -4.404], [-6.294, 1.782, -4.405], [-1.26, 5.342, -4.405], [-2.52, 6.229, -4.406], [-5.037, 6.231, -4.406], [-3.777, 1.784, -4.403], [-3.779, 5.341, -4.405], [-5.036, 2.672, -4.407], [-0.001, 2.67, -4.405], [-2.518, 2.671, -4.406], [-6.293, 5.339, -4.408], [-1.26, 1.782, -4.404], [0.0, 0.0, -3.147], [-1.259, 4.451, -3.147], [0.0, 3.561, -3.147], [-1.259, 0.89, -3.147], [-5.036, 0.0, -3.147], [-6.294, 4.451, -3.147], [-5.036, 3.561, -3.147], [-6.294, 0.89, -3.147], [-2.518, 0.0, -3.147], [-3.777, 4.451, -3.147], [-2.518, 3.561, -3.147], [-3.777, 0.89, -3.147], [-6.294, 1.78, -1.888], [0.0, 6.231, -1.888], [-6.294, 5.341, -1.888], [0.0, 2.67, -1.888], [-3.777, 1.78, -1.888], [-5.036, 6.231, -1.888], [-3.777, 5.341, -1.888], [-5.036, 2.67, -1.888], [-1.259, 1.78, -1.888], [-2.518, 6.231, -1.888], [-1.259, 5.341, -1.888], [-2.518, 2.67, -1.888], [-5.036, 3.561, -0.629], [-6.294, 0.89, -0.629], [-5.036, 0.0, -0.629], [-6.294, 4.451, -0.629], [-2.518, 3.561, -0.629], [-3.777, 0.89, -0.629], [-2.518, 0.0, -0.629], [-3.777, 4.451, -0.629], [0.0, 3.561, -0.629], [-1.259, 0.89, -0.629], [0.0, 0.0, -0.629], [-1.259, 4.451, -0.629], [-3.777, 5.341, 0.629], [-5.036, 2.67, 0.629], [-3.777, 1.78, 0.629], [-5.036, 6.231, 0.629], [-1.259, 5.341, 0.629], [-2.518, 2.67, 0.629], [-1.259, 1.78, 0.629], [-2.518, 6.231, 0.629], [-6.294, 5.341, 0.629], [-7.553, 2.67, 0.629], [-6.294, 1.78, 0.629], [-7.553, 6.231, 0.629], [-2.518, 0.0, 1.888], [-3.777, 4.451, 1.888], [-2.518, 3.561, 1.888], [-3.777, 0.89, 1.888], [0.0, 0.0, 1.888], [-1.259, 4.451, 1.888], [0.0, 3.561, 1.888], [-1.259, 0.89, 1.888], [-5.036, 0.0, 1.888], [-6.294, 4.451, 1.888], [-5.036, 3.561, 1.888], [-6.294, 0.89, 1.888], [-1.259, 1.78, 3.147], [-2.518, 6.231, 3.147], [-1.259, 5.341, 3.147], [-2.518, 2.67, 3.147], [-6.294, 1.78, 3.147], [-7.553, 6.231, 3.147], [-6.294, 5.341, 3.147], [-7.553, 2.67, 3.147], [-3.777, 1.78, 3.147], [-5.036, 6.231, 3.147], [-3.777, 5.341, 3.147], [-5.036, 2.67, 3.147], [-5.035, 0.001, 4.406], [-1.261, 0.89, 4.406], [-5.036, 3.561, 4.405], [-7.557, 3.563, 4.404], [-3.776, 0.89, 4.406], [-6.296, 4.449, 4.405], [-6.295, 0.889, 4.404], [-0.001, 0.001, 4.405], [-2.52, 3.561, 4.406], [-3.778, 4.452, 4.406], [-2.519, -0.001, 4.406], [-1.262, 4.452, 4.407], [-6.299, 1.779, 5.663], [-1.26, 1.782, 5.664], [-3.782, 1.779, 5.666], [-2.522, 2.667, 5.662], [-5.041, 2.669, 5.663], [-3.777, 5.34, 5.667], [-2.518, 6.23, 5.666], [-0.002, 2.672, 5.663], [-0.001, 6.234, 5.666], [-5.037, 6.229, 5.663], [-1.258, 5.341, 5.666], [-6.297, 5.342, 5.663], [-6.294, 4.452, 6.922], [-2.522, 0.001, 6.923], [-5.037, 3.563, 6.919], [-1.263, 0.889, 6.92], [-1.261, 4.448, 6.922], [-3.776, 4.448, 6.925], [-2.518, 3.558, 6.921], [0.0, 3.563, 6.921], [-7.556, 0.004, 6.924], [-5.037, -0.003, 6.922], [-6.294, 0.888, 6.92], [-3.781, 0.889, 6.925], [-2.516, 6.219, 8.18], [-6.295, 5.354, 8.18], [-3.773, 5.351, 8.182], [-1.259, 1.793, 8.177], [-5.033, 6.214, 8.18], [-0.001, 2.657, 8.178], [-2.518, 2.655, 8.179], [-1.259, 5.353, 8.178], [-5.038, 2.657, 8.174], [-0.001, 6.218, 8.18], [-3.778, 1.794, 8.18], [-6.295, 1.792, 8.177], [-6.294, 4.422, 9.376], [-1.257, 0.866, 9.378], [-2.516, 3.584, 9.379], [-3.777, 0.861, 9.377], [-6.296, 0.864, 9.376], [0.001, 3.586, 9.379], [-1.258, 4.421, 9.374], [-3.776, 4.419, 9.379], [-2.516, 0.029, 9.379], [-5.036, 3.584, 9.376], [-5.037, 0.028, 9.376], [0.0, 0.027, 9.379], [-1.254, 1.384, 10.617], [-6.298, 4.939, 10.614], [-3.774, 4.932, 10.621], [-1.257, 4.934, 10.615], [-2.518, 3.075, 10.622], [-5.027, 3.079, 10.62], [0.001, 6.644, 10.624], [-2.518, 6.646, 10.624], [-7.557, 3.083, 10.624], [-6.301, 1.373, 10.617], [-5.038, 6.647, 10.621], [-3.774, 1.376, 10.618], [-6.981, 0.678, 13.816], [-3.204, 4.238, 13.817], [-0.347, 4.238, 13.818], [-4.125, 0.678, 13.817], [-5.552, 2.91, 13.894], [-1.777, 6.471, 13.894], [-1.776, 2.005, 13.895], [-5.553, 5.566, 13.895], [-1.777, 4.241, 15.773], [-5.553, 0.68, 15.773], [-7.442, 6.021, 15.744], [-7.441, 2.458, 15.744], [-3.665, 6.019, 15.745], [-3.665, 2.46, 15.745], [-1.777, 0.679, 15.954], [-5.554, 4.24, 15.954], [-3.728, 4.24, 17.703], [-7.38, 4.24, 17.702], [-3.603, 0.679, 17.703], [-7.504, 0.679, 17.704], [-1.777, 5.946, 17.73], [-5.554, 6.093, 17.73], [-1.777, 2.533, 17.73], [-5.554, 2.386, 17.73], [-3.665, 6.02, 19.654], [-7.442, 6.02, 19.654], [-3.665, 2.459, 19.654], [-7.442, 2.46, 19.654], [-1.778, 4.24, 19.82], [-5.554, 4.24, 19.66], [-1.777, 0.68, 19.66], [-5.554, 0.679, 19.82], [-3.602, 4.24, 21.612], [-7.505, 4.24, 21.613], [-3.729, 0.679, 21.612], [-7.379, 0.679, 21.612], [-1.777, 6.088, 21.599], [-5.554, 5.952, 21.599], [-1.777, 2.391, 21.599], [-5.554, 2.527, 21.599]]}}, {"contact_face": "(100)", "contact_strains_percent": [0.1, -5.7], "area_angstrom2": 53.8, "formula": "C192F24Rh44V12", "electron_barrier_eV": 1.03, "hole_barrier_eV": 4.27, "interface_energy_J_per_m2": -2.36, "rough_electron_barriers_at_the_semiconductors_upper_and_lower_faces_from_the_field_in_its_middle_eV": [0.97, 1.09], "k_mesh": [6, 4, 1], "largest_force_eV_per_angstrom": 0.272, "relaxation_settled": true, "thickest_mixed_layer_angstrom": 0.0, "contact_atoms": 56, "contact_atoms_over_3.6_angstrom_from_the_semiconductors": 56, "structure_from_the_learned_potential": {"lattice_angstrom": [[5.035, 0.0, 0.0], [0.0, 10.682, 0.0], [-0.616, -2.666, 38.29]], "species": ["V", "V", "V", "V", "Rh", "Rh", "Rh", "Rh", "Rh", "Rh", "Rh", "Rh", "Rh", "Rh", "Rh", "Rh", "F", "F", "F", "F", "F", "F", "F", "F", "F", "F", "F", "F", "C", "C", "C", "C", "C", "C", "C", "C", "C", "C", "C", "C", "C", "C", "C", "C", "C", "C", "C", "C", "C", "C", "C", "C", "C", "C", "C", "C", "C", "C", "C", "C", "C", "C", "C", "C", "C", "C", "C", "C", "C", "C", "C", "C", "C", "C", "C", "C", "C", "C", "C", "C", "C", "C", "C", "C", "C", "C", "C", "C", "C", "C", "C", "C", "C", "C", "C", "C", "C", "C", "C", "C", "C", "C", "C", "C", "C", "C", "C", "C", "C", "C", "C", "C", "C", "C", "C", "C", "C", "C", "C", "C", "C", "C", "C", "C", "C", "C", "C", "C", "C", "C", "C", "C", "C", "C", "C", "C", "C", "C", "C", "C", "C", "C", "C", "C", "C", "C", "C", "C", "C", "C", "C", "C", "C", "C", "C", "C", "C", "C", "C", "C", "C", "C", "C", "C", "C", "C", "C", "C", "C", "C", "C", "C", "C", "C", "C", "C", "C", "C", "C", "C", "C", "C", "C", "C", "C", "C", "C", "C", "C", "C", "C", "C", "C", "C", "C", "C", "C", "C", "C", "C", "C", "C", "C", "C", "C", "C", "C", "C", "C", "C", "C", "C", "C", "C", "C", "C", "C", "C", "C", "C", "F", "F", "F", "F", "F", "F", "F", "F", "F", "F", "F", "F", "Rh", "Rh", "Rh", "Rh", "Rh", "Rh", "Rh", "Rh", "V", "V", "V", "V", "Rh", "Rh", "Rh", "Rh", "Rh", "Rh", "Rh", "Rh", "Rh", "Rh", "Rh", "Rh", "V", "V", "V", "V", "Rh", "Rh", "Rh", "Rh", "Rh", "Rh", "Rh", "Rh", "Rh", "Rh", "Rh", "Rh"], "cartesian_positions_angstrom": [[0.629, 2.192, -15.357], [0.63, 7.534, -15.352], [3.128, 10.142, -15.342], [3.129, 4.81, -15.343], [3.152, 2.154, -15.23], [0.621, 4.876, -15.222], [0.608, 10.21, -15.221], [3.153, 7.495, -15.215], [1.605, 3.167, -13.359], [1.599, 8.513, -13.35], [2.213, 0.493, -13.347], [2.216, 5.834, -13.324], [4.119, 3.882, -13.346], [4.733, 1.221, -13.334], [4.738, 6.555, -13.326], [4.116, 9.224, -13.321], [5.03, 6.707, -10.65], [0.013, 10.265, -10.642], [1.261, 1.287, -10.63], [3.786, 1.31, -10.65], [1.261, 4.861, -10.65], [1.256, 8.416, -10.645], [3.77, 8.418, -10.638], [2.517, 6.705, -10.647], [2.516, 3.153, -10.648], [3.765, 4.847, -10.637], [2.521, 10.278, -10.639], [5.036, 3.155, -10.631], [5.034, 9.759, -9.383], [1.262, 1.806, -9.377], [3.781, 1.81, -9.384], [1.258, 8.933, -9.383], [0.002, 6.199, -9.382], [3.777, 8.935, -9.379], [5.041, 2.637, -9.373], [1.263, 5.367, -9.386], [2.519, 2.64, -9.382], [2.517, 9.76, -9.382], [3.78, 5.368, -9.38], [2.522, 6.2, -9.385], [0.002, 7.135, -8.19], [5.039, 0.013, -8.188], [1.262, 0.874, -8.185], [3.779, 0.879, -8.187], [1.26, 4.436, -8.186], [3.78, 4.438, -8.182], [1.258, 7.995, -8.186], [5.036, 3.573, -8.182], [3.776, 7.996, -8.186], [2.521, 0.013, -8.184], [2.516, 7.135, -8.188], [2.519, 3.577, -8.182], [2.518, 6.23, -6.929], [3.777, 5.341, -6.924], [0.001, 6.231, -6.927], [1.26, 5.34, -6.927], [3.778, 1.778, -6.926], [1.262, 1.779, -6.925], [5.036, 2.669, -6.921], [1.258, 8.899, -6.924], [2.521, 2.667, -6.924], [2.516, 9.786, -6.926], [3.776, 8.902, -6.924], [5.037, 9.789, -6.925], [0.002, 7.122, -5.667], [3.778, 4.45, -5.664], [2.516, 7.123, -5.667], [2.519, 3.562, -5.67], [1.258, 8.009, -5.667], [1.259, 4.448, -5.669], [0.001, 3.561, -5.663], [3.78, 0.888, -5.668], [1.26, 0.889, -5.665], [2.52, 0.001, -5.668], [3.777, 8.008, -5.666], [5.037, 0.0, -5.666], [2.521, 6.225, -4.409], [3.781, 5.339, -4.404], [0.001, 6.227, -4.411], [1.259, 5.338, -4.409], [1.254, 8.902, -4.407], [2.517, 9.784, -4.409], [3.779, 1.787, -4.412], [1.258, 1.789, -4.408], [5.034, 9.788, -4.409], [2.519, 2.673, -4.407], [5.036, 2.675, -4.403], [3.778, 8.901, -4.406], [0.0, 7.121, -3.147], [3.777, 4.451, -3.147], [0.0, 0.0, -3.147], [3.777, 8.011, -3.147], [0.0, 3.561, -3.147], [3.777, 0.89, -3.147], [2.518, 7.121, -3.147], [1.259, 4.451, -3.147], [2.518, 0.0, -3.147], [1.259, 8.011, -3.147], [2.518, 3.561, -3.147], [1.259, 0.89, -3.147], [1.259, 8.902, -1.888], [0.0, 6.231, -1.888], [1.259, 1.78, -1.888], [0.0, 9.792, -1.888], [1.259, 5.341, -1.888], [0.0, 2.67, -1.888], [3.777, 8.902, -1.888], [2.518, 6.231, -1.888], [3.777, 1.78, -1.888], [2.518, 9.792, -1.888], [3.777, 5.341, -1.888], [2.518, 2.67, -1.888], [2.518, 0.0, -0.629], [1.259, 8.011, -0.629], [2.518, 3.561, -0.629], [1.259, 0.89, -0.629], [2.518, 7.121, -0.629], [1.259, 4.451, -0.629], [0.0, 0.0, -0.629], [3.777, 8.011, -0.629], [0.0, 3.561, -0.629], [3.777, 0.89, -0.629], [0.0, 7.121, -0.629], [3.777, 4.451, -0.629], [3.777, 1.78, 0.629], [2.518, 9.792, 0.629], [3.777, 5.341, 0.629], [2.518, 2.67, 0.629], [3.777, 8.902, 0.629], [2.518, 6.231, 0.629], [1.259, 1.78, 0.629], [0.0, 9.792, 0.629], [1.259, 5.341, 0.629], [0.0, 2.67, 0.629], [1.259, 8.902, 0.629], [0.0, 6.231, 0.629], [0.0, 3.561, 1.888], [3.777, 0.89, 1.888], [0.0, 7.121, 1.888], [3.777, 4.451, 1.888], [0.0, 0.0, 1.888], [3.777, 8.011, 1.888], [2.518, 3.561, 1.888], [1.259, 0.89, 1.888], [2.518, 7.121, 1.888], [1.259, 4.451, 1.888], [2.518, 0.0, 1.888], [1.259, 8.011, 1.888], [1.259, 5.341, 3.147], [0.0, 2.67, 3.147], [1.259, 8.902, 3.147], [0.0, 6.231, 3.147], [1.259, 1.78, 3.147], [0.0, 9.792, 3.147], [3.777, 5.341, 3.147], [2.518, 2.67, 3.147], [3.777, 8.902, 3.147], [2.518, 6.231, 3.147], [3.777, 1.78, 3.147], [2.518, 9.792, 3.147], [5.03, 7.127, 4.41], [2.512, 7.125, 4.406], [0.002, 3.569, 4.41], [1.262, 4.452, 4.407], [3.779, 0.89, 4.409], [5.037, 0.003, 4.413], [1.253, 8.014, 4.407], [3.78, 4.454, 4.409], [2.522, 0.002, 4.406], [1.26, 0.894, 4.411], [3.773, 8.011, 4.41], [2.521, 3.565, 4.404], [2.515, 6.233, 5.668], [5.037, 6.231, 5.668], [1.257, 5.343, 5.667], [2.521, 2.674, 5.671], [2.515, 9.792, 5.667], [3.778, 5.346, 5.667], [1.259, 8.903, 5.672], [5.032, 9.788, 5.67], [5.038, 2.671, 5.663], [3.779, 1.784, 5.671], [3.77, 8.904, 5.668], [1.26, 1.786, 5.675], [5.033, 0.004, 6.924], [1.261, 4.449, 6.927], [2.514, -0.0, 6.923], [5.036, 3.562, 6.922], [1.255, 8.013, 6.93], [2.516, 7.124, 6.925], [2.517, 3.563, 6.928], [3.773, 0.891, 6.93], [3.775, 4.449, 6.925], [5.035, 7.124, 6.929], [3.776, 8.015, 6.933], [1.261, 0.893, 6.933], [2.523, 9.784, 8.186], [0.005, 6.22, 8.188], [5.036, 9.784, 8.183], [1.26, 5.358, 8.188], [3.769, 1.792, 8.191], [3.776, 8.921, 8.194], [5.026, 2.652, 8.18], [2.518, 6.225, 8.182], [1.254, 1.794, 8.194], [2.51, 2.654, 8.182], [3.78, 5.356, 8.189], [1.267, 8.921, 8.194], [5.033, 0.032, 9.38], [0.006, 7.151, 9.381], [3.772, 0.859, 9.384], [2.52, 7.149, 9.378], [2.516, 3.585, 9.375], [5.033, 3.589, 9.373], [3.772, 4.417, 9.382], [2.521, 0.029, 9.38], [3.783, 7.974, 9.381], [1.262, 7.981, 9.388], [1.256, 4.419, 9.378], [1.261, 0.854, 9.39], [5.036, 10.183, 10.637], [2.52, 6.623, 10.634], [5.043, 3.053, 10.628], [2.516, 3.052, 10.623], [5.025, 6.613, 10.621], [3.777, 1.353, 10.658], [2.533, 10.171, 10.624], [3.79, 8.462, 10.656], [1.261, 8.476, 10.662], [3.768, 4.908, 10.669], [1.26, 4.92, 10.64], [1.268, 1.349, 10.666], [3.67, 7.516, 13.18], [3.914, 10.193, 13.192], [3.89, 4.837, 13.197], [3.667, 2.172, 13.202], [1.273, 0.845, 13.4], [1.269, 8.846, 13.403], [1.267, 3.519, 13.41], [1.265, 6.179, 13.414], [2.526, 7.508, 15.21], [2.526, 2.169, 15.22], [0.01, 10.191, 15.215], [0.005, 4.848, 15.218], [2.523, 10.182, 15.299], [0.002, 7.522, 15.301], [0.013, 2.178, 15.305], [2.524, 4.843, 15.309], [3.791, 8.865, 17.231], [1.256, 6.17, 17.236], [3.792, 3.523, 17.232], [1.258, 0.827, 17.237], [3.774, 6.195, 17.229], [1.275, 3.498, 17.242], [3.776, 0.852, 17.227], [1.274, 8.839, 17.239], [2.528, 7.528, 19.104], [0.004, 4.833, 19.109], [2.529, 2.187, 19.105], [0.004, 10.172, 19.109], [0.008, 7.512, 19.167], [2.523, 4.854, 19.167], [0.009, 2.171, 19.167], [2.523, 10.194, 19.166], [3.75, 8.804, 21.084], [1.295, 6.23, 21.096], [3.751, 3.464, 21.085], [1.296, 0.89, 21.095], [3.813, 6.134, 21.092], [1.235, 3.562, 21.092], [3.814, 0.796, 21.091], [1.233, 8.9, 21.091]]}, "structure_relaxed_in_r2scan": {"lattice_angstrom": [[5.035, 0.0, 0.0], [0.0, 10.682, 0.0], [-0.628, -2.675, 39.454]], "species": ["V", "V", "V", "V", "Rh", "Rh", "Rh", "Rh", "Rh", "Rh", "Rh", "Rh", "Rh", "Rh", "Rh", "Rh", "F", "F", "F", "F", "F", "F", "F", "F", "F", "F", "F", "F", "C", "C", "C", "C", "C", "C", "C", "C", "C", "C", "C", "C", "C", "C", "C", "C", "C", "C", "C", "C", "C", "C", "C", "C", "C", "C", "C", "C", "C", "C", "C", "C", "C", "C", "C", "C", "C", "C", "C", "C", "C", "C", "C", "C", "C", "C", "C", "C", "C", "C", "C", "C", "C", "C", "C", "C", "C", "C", "C", "C", "C", "C", "C", "C", "C", "C", "C", "C", "C", "C", "C", "C", "C", "C", "C", "C", "C", "C", "C", "C", "C", "C", "C", "C", "C", "C", "C", "C", "C", "C", "C", "C", "C", "C", "C", "C", "C", "C", "C", "C", "C", "C", "C", "C", "C", "C", "C", "C", "C", "C", "C", "C", "C", "C", "C", "C", "C", "C", "C", "C", "C", "C", "C", "C", "C", "C", "C", "C", "C", "C", "C", "C", "C", "C", "C", "C", "C", "C", "C", "C", "C", "C", "C", "C", "C", "C", "C", "C", "C", "C", "C", "C", "C", "C", "C", "C", "C", "C", "C", "C", "C", "C", "C", "C", "C", "C", "C", "C", "C", "C", "C", "C", "C", "C", "C", "C", "C", "C", "C", "C", "C", "C", "C", "C", "C", "C", "C", "C", "C", "C", "C", "C", "F", "F", "F", "F", "F", "F", "F", "F", "F", "F", "F", "F", "Rh", "Rh", "Rh", "Rh", "Rh", "Rh", "Rh", "Rh", "V", "V", "V", "V", "Rh", "Rh", "Rh", "Rh", "Rh", "Rh", "Rh", "Rh", "Rh", "Rh", "Rh", "Rh", "V", "V", "V", "V", "Rh", "Rh", "Rh", "Rh", "Rh", "Rh", "Rh", "Rh", "Rh", "Rh", "Rh", "Rh"], "cartesian_positions_angstrom": [[0.645, 2.183, -15.945], [0.644, 7.523, -15.938], [3.158, 10.169, -15.943], [3.158, 4.832, -15.944], [3.164, 2.172, -15.821], [0.636, 4.866, -15.821], [0.636, 10.212, -15.821], [3.164, 7.512, -15.821], [1.605, 3.142, -13.94], [1.61, 8.484, -13.94], [2.212, 0.471, -13.938], [2.211, 5.81, -13.937], [4.122, 3.905, -13.931], [4.732, 1.239, -13.927], [4.729, 6.58, -13.926], [4.125, 9.248, -13.93], [5.023, 6.71, -10.622], [0.013, 10.264, -10.626], [1.258, 1.305, -10.626], [3.772, 1.304, -10.627], [1.254, 4.868, -10.624], [1.269, 8.426, -10.625], [3.781, 8.42, -10.624], [2.513, 6.715, -10.623], [2.522, 3.146, -10.625], [3.77, 4.862, -10.623], [2.527, 10.265, -10.626], [5.035, 3.144, -10.625], [5.04, 9.764, -9.379], [1.26, 1.807, -9.38], [3.776, 1.806, -9.382], [1.264, 8.928, -9.379], [-0.004, 6.202, -9.377], [3.782, 8.926, -9.379], [5.035, 2.642, -9.379], [1.256, 5.369, -9.379], [2.518, 2.644, -9.38], [2.524, 9.764, -9.38], [3.771, 5.368, -9.38], [2.514, 6.206, -9.38], [-0.001, 7.134, -8.179], [5.038, 0.013, -8.181], [1.262, 0.877, -8.181], [3.779, 0.878, -8.182], [1.258, 4.438, -8.181], [3.775, 4.439, -8.181], [1.258, 7.998, -8.18], [5.034, 3.573, -8.181], [3.776, 7.998, -8.18], [2.521, 0.012, -8.182], [2.517, 7.135, -8.18], [2.517, 3.574, -8.182], [2.518, 6.23, -6.923], [3.775, 5.341, -6.923], [-0.001, 6.23, -6.922], [1.259, 5.341, -6.924], [3.777, 1.78, -6.924], [1.26, 1.781, -6.924], [5.037, 2.669, -6.924], [1.26, 8.902, -6.923], [2.518, 2.67, -6.924], [2.518, 9.791, -6.925], [3.776, 8.902, -6.924], [5.036, 9.79, -6.924], [-0.0, 7.121, -5.664], [3.777, 4.451, -5.665], [2.518, 7.122, -5.667], [2.518, 3.561, -5.665], [1.259, 8.012, -5.665], [1.258, 4.45, -5.666], [-0.0, 3.559, -5.665], [3.777, 0.89, -5.665], [1.259, 0.89, -5.667], [2.518, -0.001, -5.667], [3.776, 8.012, -5.666], [5.036, -0.002, -5.666], [2.519, 6.232, -4.407], [3.778, 5.34, -4.407], [0.0, 6.233, -4.405], [1.259, 5.341, -4.407], [1.258, 8.901, -4.406], [2.517, 9.792, -4.406], [3.778, 1.778, -4.405], [1.258, 1.777, -4.406], [5.035, 9.793, -4.404], [2.518, 2.669, -4.407], [5.035, 2.67, -4.406], [3.777, 8.901, -4.407], [0.0, 7.121, -3.147], [3.777, 4.451, -3.147], [0.0, 0.0, -3.147], [3.777, 8.011, -3.147], [0.0, 3.561, -3.147], [3.777, 0.89, -3.147], [2.518, 7.121, -3.147], [1.259, 4.451, -3.147], [2.518, 0.0, -3.147], [1.259, 8.011, -3.147], [2.518, 3.561, -3.147], [1.259, 0.89, -3.147], [1.259, 8.902, -1.888], [0.0, 6.231, -1.888], [1.259, 1.78, -1.888], [0.0, 9.792, -1.888], [1.259, 5.341, -1.888], [0.0, 2.67, -1.888], [3.777, 8.902, -1.888], [2.518, 6.231, -1.888], [3.777, 1.78, -1.888], [2.518, 9.792, -1.888], [3.777, 5.341, -1.888], [2.518, 2.67, -1.888], [2.518, 0.0, -0.629], [1.259, 8.011, -0.629], [2.518, 3.561, -0.629], [1.259, 0.89, -0.629], [2.518, 7.121, -0.629], [1.259, 4.451, -0.629], [0.0, 0.0, -0.629], [3.777, 8.011, -0.629], [0.0, 3.561, -0.629], [3.777, 0.89, -0.629], [0.0, 7.121, -0.629], [3.777, 4.451, -0.629], [3.777, 1.78, 0.629], [2.518, 9.792, 0.629], [3.777, 5.341, 0.629], [2.518, 2.67, 0.629], [3.777, 8.902, 0.629], [2.518, 6.231, 0.629], [1.259, 1.78, 0.629], [0.0, 9.792, 0.629], [1.259, 5.341, 0.629], [0.0, 2.67, 0.629], [1.259, 8.902, 0.629], [0.0, 6.231, 0.629], [0.0, 3.561, 1.888], [3.777, 0.89, 1.888], [0.0, 7.121, 1.888], [3.777, 4.451, 1.888], [0.0, 0.0, 1.888], [3.777, 8.011, 1.888], [2.518, 3.561, 1.888], [1.259, 0.89, 1.888], [2.518, 7.121, 1.888], [1.259, 4.451, 1.888], [2.518, 0.0, 1.888], [1.259, 8.011, 1.888], [1.259, 5.341, 3.147], [0.0, 2.67, 3.147], [1.259, 8.902, 3.147], [0.0, 6.231, 3.147], [1.259, 1.78, 3.147], [0.0, 9.792, 3.147], [3.777, 5.341, 3.147], [2.518, 2.67, 3.147], [3.777, 8.902, 3.147], [2.518, 6.231, 3.147], [3.777, 1.78, 3.147], [2.518, 9.792, 3.147], [5.035, 7.121, 4.406], [2.516, 7.12, 4.405], [0.001, 3.56, 4.405], [1.26, 4.452, 4.406], [3.776, 0.891, 4.406], [5.035, -0.001, 4.407], [1.258, 8.012, 4.406], [3.778, 4.451, 4.404], [2.518, -0.002, 4.407], [1.259, 0.891, 4.406], [3.775, 8.012, 4.405], [2.519, 3.56, 4.405], [2.518, 6.231, 5.665], [5.035, 6.23, 5.664], [1.259, 5.34, 5.666], [2.517, 2.671, 5.664], [2.516, 9.79, 5.665], [3.776, 5.339, 5.664], [1.258, 8.9, 5.664], [5.035, 9.791, 5.665], [5.036, 2.671, 5.665], [3.777, 1.78, 5.666], [3.776, 8.901, 5.664], [1.259, 1.779, 5.666], [5.035, 0.0, 6.922], [1.259, 4.452, 6.924], [2.517, -0.0, 6.923], [5.036, 3.562, 6.923], [1.256, 8.011, 6.922], [2.514, 7.121, 6.924], [2.516, 3.561, 6.922], [3.776, 0.888, 6.923], [3.776, 4.45, 6.922], [5.033, 7.12, 6.923], [3.774, 8.01, 6.92], [1.259, 0.889, 6.923], [2.519, 9.779, 8.181], [-0.002, 6.218, 8.182], [5.036, 9.778, 8.18], [1.256, 5.354, 8.181], [3.775, 1.792, 8.179], [3.777, 8.912, 8.178], [5.033, 2.658, 8.18], [2.516, 6.218, 8.182], [1.256, 1.793, 8.18], [2.516, 2.657, 8.179], [3.775, 5.353, 8.179], [1.26, 8.914, 8.179], [5.037, 0.028, 9.379], [0.002, 7.147, 9.382], [3.777, 0.863, 9.377], [2.52, 7.147, 9.382], [2.512, 3.587, 9.378], [5.031, 3.588, 9.38], [3.771, 4.424, 9.378], [2.518, 0.026, 9.38], [3.779, 7.982, 9.374], [1.262, 7.983, 9.376], [1.254, 4.425, 9.377], [1.261, 0.865, 9.377], [5.035, 10.205, 10.625], [2.521, 6.645, 10.629], [5.02, 3.083, 10.626], [2.507, 3.091, 10.628], [5.031, 6.646, 10.629], [3.784, 1.381, 10.617], [2.517, 10.201, 10.626], [3.785, 8.491, 10.618], [1.27, 8.5, 10.615], [3.775, 4.939, 10.621], [1.254, 4.933, 10.62], [1.262, 1.378, 10.618], [3.671, 7.515, 13.772], [3.906, 10.187, 13.773], [3.906, 4.843, 13.768], [3.673, 2.173, 13.774], [1.27, 0.839, 13.954], [1.274, 8.851, 13.952], [1.274, 3.51, 13.952], [1.269, 6.18, 13.955], [2.542, 7.501, 15.812], [2.542, 2.16, 15.813], [0.003, 10.176, 15.811], [0.002, 4.837, 15.809], [2.517, 10.186, 15.839], [0.027, 7.521, 15.839], [0.028, 2.182, 15.839], [2.52, 4.845, 15.837], [3.802, 8.868, 17.784], [1.26, 6.162, 17.783], [3.802, 3.527, 17.784], [1.26, 0.821, 17.784], [3.778, 6.198, 17.781], [1.285, 3.492, 17.786], [3.778, 0.857, 17.779], [1.284, 8.832, 17.787], [2.535, 7.516, 19.675], [0.01, 4.832, 19.676], [2.534, 2.177, 19.675], [0.011, 10.172, 19.677], [0.014, 7.511, 19.723], [2.531, 4.851, 19.723], [0.014, 2.171, 19.722], [2.531, 10.193, 19.722], [3.763, 8.808, 21.643], [1.299, 6.224, 21.653], [3.763, 3.467, 21.644], [1.299, 0.883, 21.652], [3.818, 6.137, 21.648], [1.246, 3.554, 21.649], [3.818, 0.797, 21.647], [1.247, 8.895, 21.648]]}}], "notes_on_the_results": {"notes": ["the search could add or remove atoms at the chemical potentials given, as if from a reservoir, and the interface energy includes what that gained; had the two crystals been their only source, with pure elements left over, the same cells would give −1.96 J/m², or less if those elements reacted in turn"]}, "run_times": ["structure search with the learned potential PET-MAD, 4 runs (164 to 272 atoms): 1,402 to 2,409 s each on 16 vCPUs (AMD EPYC, Intel Xeon).", "r²SCAN relaxation in our DFT code, 2 runs (248 to 272 atoms): 1,271 to 1,924 s each on 16 vCPUs (AMD EPYC, Intel Xeon).", "r²SCAN single point in our DFT code, 2 runs (248 to 272 atoms): 1,345 to 1,894 s each on 16 vCPUs (AMD EPYC)."]}